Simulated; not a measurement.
{"formula": "TiIrAs", "space_group": "F-43m", "property": "relaxed structure and formation energy", "method": {"name": "r²SCAN", "program": "our DFT code", "known_error": "On compounds other than oxides and halides in our tests, it missed measured formation enthalpies by 0.06 eV per atom and volumes by 1.6% on average. Its competing phases and elements may have used any of our builds. Put on one zero, their energies agreed within 0.13 meV per atom in nine of ten, but about one magnetic run in fifty ended in another state."}, "notes": ["A learned potential took the relaxation's first steps, and DFT finished it. No distortion of lower symmetry was looked for, except any that an order of spins or orbitals brings, so the crystal may be unstable against one.", "The values with spin–orbit coupling rest on a further run, with no atom moved. All the others leave it out. In our tests on six compounds, our DFT code and VASP differed by 0.01 eV per atom on average in the coupling's effect on the formation energy.", "The hull is built from a list of measured and predicted phases of these elements, in the same method. Most of those were relaxed by a learned potential and then loosely by DFT, which in a few left the potential's cell as it was.", "In our tests the cohesive energies of 22 transition metals missed by 0.4 eV per atom on average, and a compound carries its elements' errors in proportion.", "The formation energy is relative to ω-Ti (lower in r²SCAN than its usual form), fcc Ir and black As (not its usual form).", "The gap in r²SCAN is typically 20 to 30% too narrow, by our tests.", "With spin–orbit coupling a gap in r²SCAN is usually too narrow, so it needn't be nearer the real one than the gap without."], "values": {"formation_energy_eV_per_atom": -0.967, "energy_above_hull_meV_per_atom": 0, "cohesive_energy_eV_per_atom": 5.86, "band_gap_eV": 1.13, "gap_is_direct": true, "least_direct_gap_eV": 1.13, "density_g_per_cm3": 10.18, "volume_Å3_per_atom": 17.12, "magnetic_order": "none", "formation_energy_with_spin_orbit_eV_per_atom": -0.956, "band_gap_with_spin_orbit_eV": 0.97, "least_direct_gap_with_spin_orbit_eV": 0.97, "dimensions_of_bonding": 3, "is_polar": false, "nearest_neighbours_Å": {"Ir–As": 2.56, "Ti–Ir": 2.56}, "neighbours": {"Ti": "4 Ir at 2.56 Å and 6 As at 2.95 Å", "Ir": "4 As at 2.56 Å and 4 Ti at 2.56 Å [IrAs₄ tetrahedron]", "As": "4 Ir at 2.56 Å and 6 Ti at 2.95 Å"}, "lowest_mixture_of_other_formulas": [{"formula": "TiAs", "space_group": "P6_3/mmc", "share_of_atoms": 0.476, "formation_energy_eV_per_atom": -1.06, "structure_is_from": "the Materials Project"}, {"formula": "TiIr3", "space_group": "Pm-3m", "share_of_atoms": 0.381, "formation_energy_eV_per_atom": -0.782, "structure_is_from": "the Materials Project"}, {"formula": "IrAs2", "space_group": "P2_1/c", "share_of_atoms": 0.143, "formation_energy_eV_per_atom": -0.555, "structure_is_from": "the Materials Project"}], "energy_above_that_mixture_meV_per_atom": -85}, "structure": {"cell": {"a": 5.901}, "sites": [["Ti", "4a", 0, 0, 0], ["Ir", "4c", 0.25, 0.25, 0.25], ["As", "4b", 0.5, 0.5, 0.5]], "relaxed_in": "r²SCAN", "before_relaxation": {"source": "a calculated one from the Open Quantum Materials Database", "space_group": "F-43m", "cell": {"a": 5.93}, "sites": [["Ti", "4a", 0, 0, 0], ["Ir", "4c", 0.25, 0.25, 0.25], ["As", "4b", 0.5, 0.5, 0.5]]}}, "notes_on_the_results": {"notes": ["Through its 6 As, Ti shares faces with 4 Ir, edges with 12 Ti, and corners with 6 Ti (Ti–As–Ti 180°) and 12 Ir. Through its 4 As, Ir shares faces with 4 Ti, and corners with 12 Ti and 12 Ir (Ir–As–Ir 109°).", "Learned potentials relaxed some other structures of this formula and put them higher, and DFT didn't calculate them. The nearest is in space group Pnma, and is estimated to lie about 170 meV per atom higher.", "The relaxed crystal is itself among the listed phases, one built by analogy with a form of ZrIrAs.", "No moments survive from a start with parallel spins.", "The band gap is direct, at Γ."]}, "run_times": {"relaxation_and_ground_state": ["The learned potential PET-MAD, first guess at the structure, which DFT may not use (3 atoms): 17 s on 4 vCPUs (AMD EPYC).", "Our DFT code, r²SCAN single point, 3 runs (3 atoms): from 5 s (5×5×5 k-mesh) to 6 s (9×9×9 k-mesh) on 4 vCPUs (AMD EPYC), summing to 17 s.", "Our DFT code, r²SCAN relaxation (3 atoms, 6×6×6 k-mesh, 5 steps): 7 s on 4 vCPUs (AMD EPYC).", "Our DFT code, r²SCAN single point with band energies, 2 runs (3 atoms, 6×6×6 k-mesh): 4 s (bands at 6 k-points) and 6 s (bands at 45 k-points) on 4 vCPUs (AMD EPYC).", "Our DFT code, r²SCAN+SOC single point with band energies, 2 runs (3 atoms, 5×5×5 k-mesh): 6 s (with a search for the band edges over many further k-points) and 7 s (bands at 7 k-points) on 4 vCPUs (AMD EPYC).", "Together these used 4.3 vCPU-minutes."]}}